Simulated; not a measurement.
{"formula": "VMo3Rh6", "space_group": "P2_1/m", "property": "magnetic ground state among collinear orders", "method": {"name": "r²SCAN", "program": "dft", "known_error": "On metals of V to Ni other than oxides and halides in our tests, it told rightly whether a magnet has a net moment or is an antiferromagnet in 82 of 96, made strong magnets' net moments 14% too large on average, and gave moments to 13 of 22 that have no magnetic order. Its competing phases and elements may have used any of our builds. Put on one zero, their energies agreed within 0.13 meV per atom in nine of ten, but about one magnetic run in fifty ended in another state."}, "notes": ["The moments are spins alone, and a site's is that within a sphere whose radius is about 0.4 of its atom's shortest bond.", "A label such as Mo3 counts that element's sites, in the structure's order.", "The polarisation is averaged over about 0.1 eV.", "Moments that are too large can reverse the polarisation's sign, as they do in iron.", "In our tests r²SCAN made most magnetic metals' net moments too large, a few by over half. A weak moment can be several times too large, and even a large one may not be real."], "caution": "Some of these results are doubtful; see the notes after them.", "structure": {"cell": {"a": 7.228, "b": 4.36, "c": 9.442, "beta": 108.55}, "sites": [["V", "2e", 0.0969, 0.25, 0.0715], ["Mo", "2e", 0.3048, 0.25, 0.8701], ["Mo", "2e", 0.702, 0.25, 0.4673], ["Mo", "2e", 0.9026, 0.25, 0.2643], ["Rh", "2e", 0.103, 0.25, 0.5676], ["Rh", "2e", 0.3008, 0.25, 0.3653], ["Rh", "2e", 0.4988, 0.25, 0.1691], ["Rh", "2e", 0.5001, 0.25, 0.6685], ["Rh", "2e", 0.7068, 0.25, 0.9676], ["Rh", "2e", 0.9044, 0.25, 0.7707]], "relaxed_in": "r²SCAN", "starting_structure": "a calculated one from the Alexandria database"}, "values": {"magnetic_order": "ferromagnetic", "kind_of_order_is_decided_in_this_method": false, "net_moment_μB_per_formula_unit": 0.67, "magnetisation_T": 0.056, "site_moments_μB": {"V": 0.89, "Mo3": -0.1, "Rh2": -0.05, "Rh3": -0.05, "Rh6": -0.05}, "spin_polarisation_at_fermi_level_percent": 5, "list_of_orders": [{"order": "parallel spins", "energy_meV_per_magnetic_atom": 0}, {"order": "spins opposed in none of the V–V pairs at 2.71 Å, all at 6.75 Å and all at 8.61 Å", "energy_meV_per_magnetic_atom": 1.6}, {"order": "spins opposed in none of the V–V pairs at 2.71 Å, all at 6.75 Å and none at 8.61 Å", "energy_meV_per_magnetic_atom": 2.1}, {"order": "spins opposed in none of the V–V pairs at 2.71 Å, none at 6.75 Å and all at 8.61 Å", "energy_meV_per_magnetic_atom": 2.1}]}, "ground_state": {"method": "r²SCAN", "program": "dft", "energy_above_hull_meV_per_atom": 19}, "notes_on_the_results": {"notes": ["By their coarse meshes of k-points, the list's energies can be several meV off.", "The magnetic order is undecided, since the lowest states are too close to rank with confidence. One of them has opposed spins and no net moment, and the values are for another.", "This is the lowest state found from 12 collinear starts. The list's distances and energies, per V, are from rougher runs with fewer k-points, on the structure relaxed from parallel spins. With the two compared states relaxed and with the full k-points, the best other state lies 2.6 meV per V higher. The list leaves out further states, from +17.3 up."]}}